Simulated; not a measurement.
{"formula": "Sr4Hf3O10", "space_group": "I4/mmm", "property": "surface energy and band edges", "of": {"face": "(1 0 0)", "termination": "Sr4Hf3O10, with Sr4Hf3O10 at 2.06 Å beneath it as cut"}, "method": {"name": "r²SCAN on a slab, with HSE06 for the band edges that are marked so", "program": "dft", "known_error": "In our tests on ten faces, ionisation energies were on average 0.4 eV off in HSE06 and 0.8 in r²SCAN, and up to 1.1 and 1.7 too low (MgO), and seven faces' affinities 0.3 and 0.4 eV off on average, and up to 0.9 and 1.2; the surface energy is untested."}, "notes": ["The band edges are the crystal's own, and leave out the face's states in the gap.", "The cut breaks 23.4 Sr–O (2.76 to 2.92 Å) and 5.0 Hf–O (2.06 Å) bonds per nm², for the two new faces together.", "The slab is bare and stoichiometric. A learned potential (PET-OMat) chose its cut and starting positions, from which r²SCAN relaxed it, with its middle held. A reconstruction may have been missed.", "The values leave out spin–orbit coupling.", "The remaining notes are on the crystal's structure and ground state.", "The gap in r²SCAN is typically 20 to 30% too narrow, by our tests."], "caution": "Some of these results are doubtful; see the notes after them.", "values": {"surface_energy_J_per_m2": 1.17, "ionisation_energy_eV": 4.71, "electron_affinity_eV": 0.4, "ionisation_energy_hse06_eV": 5.32, "electron_affinity_hse06_eV": 0.03, "gap_at_face_eV": 3.27, "filled_surface_states_above_valence_top_eV": 0.42, "empty_surface_states_below_conduction_bottom_eV": 0.62, "tensile_surface_stress_averaged_over_directions_N_per_m": 1.6, "outer_atoms_move_out_from_slab_middle_A": {"Sr": -0.25, "Hf": -0.09, "O": {"least": -0.37, "greatest": 0.03}}}, "structure": {"cell": {"a": 4.112, "c": 29.123}, "sites": [["Sr", "4e", 0, 0, 0.2957], ["Sr", "4e", 0, 0, 0.4303], ["Hf", "2a", 0, 0, 0], ["Hf", "4e", 0, 0, 0.1424], ["O", "4c", 0, 0.5, 0], ["O", "4e", 0, 0, 0.0708], ["O", "4e", 0, 0, 0.2132], ["O", "8g", 0, 0.5, 0.1409]], "relaxed_in": "r²SCAN", "starting_structure": "a calculated one from the Materials Cloud three-dimensional crystals database, as copied in the data set Massive Atomic Diversity", "slab": {"atoms": 136, "thickness_A": 16.4, "surface_cell": {"a": 4.11, "b": 29.12, "gamma": 90.0}}}, "ground_state": {"method": "r²SCAN", "program": "dft", "energy_above_hull_meV_per_atom": 30, "magnetic_order": "none"}, "notes_on_the_results": {"notes": ["The lowest of the face's empty states lies only 1.02 eV under the vacuum level, and so may reach well outside the face.", "The remaining notes are on the crystal's structure and ground state.", "Another structure of this formula, one from the Materials Project in space group Cmce, lies 20 meV per atom below the crystal."]}, "run_times": {"this_property": ["The learned potential PET-OMat, first guess at the structure, which DFT may not use (17 atoms): 14 s on 4 vCPUs (AMD EPYC).", "The learned potential PET-OMat, screening and relaxations of candidate slabs, 4 runs: from 67 s (at most 128 atoms, 1 face) to 6.1 min (at most 128 atoms, 13 faces) on 16 vCPUs, summing to 14 min.", "r²SCAN relaxation in a fixed cell (17 atoms, 16 k-points, cell with vacuum, 5 steps): 31 s on 4 vCPUs (AMD EPYC).", "r²SCAN relaxation in a fixed cell, 7 runs (cell with vacuum): from 55 s (34 atoms, 16 k-points, 6 steps) to 1.7 h (170 atoms, 4 k-points, 15 steps) on 16 vCPUs, summing to 3.7 h.", "r²SCAN single point, 5 runs: from 4 s (17 atoms, 9 k-points, cell with vacuum) to 30 s (34 atoms, 25 k-points, cell with vacuum) on 4 vCPUs (AMD EPYC), summing to 61 s.", "r²SCAN single point, 9 runs: from 21 s (34 atoms, 36 k-points) to 20 min (170 atoms, 6 k-points, cell with vacuum) on 16 vCPUs, summing to 63 min.", "r²SCAN single point with band energies, 4 runs (cell with vacuum): from 26 s (34 atoms, 25 k-points, bands at 23 k-points) to 95 min (170 atoms, 6 k-points, bands at 17 k-points) on 16 vCPUs, summing to 2.4 h.", "r²SCAN single point with band energies (17 atoms, 25 k-points, bands at 1 k-point): 4 s on 4 vCPUs (AMD EPYC).", "HSE06 single point with band energies (17 atoms, 25 k-points, bands at 1 k-point): 28 s on 16 vCPUs (AMD EPYC).", "HSE06 single point, 2 runs (cell with vacuum): 27 s (17 atoms, 9 k-points) and 1.8 h (85 atoms, 3 k-points) on 16 vCPUs (AMD EPYC).", "Together these used 147 vCPU-hours.", "These runs were for 4 cuts of its faces together."]}}